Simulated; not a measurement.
{"material": "amorphous Sn₈₀In₂₀ oxide", "family": "amorphous oxide semiconductors", "design": {"base": "Sn", "second": "In", "second_percent": 20, "third": null, "third_percent": 0, "fourth": null, "fourth_percent": 0}, "nominal_atomic_percent": {"In": 6.9, "O": 65.52, "Sn": 27.59}, "method": "One cell of this glass, which learned potentials quenched from the melt and DFT then relaxed. One cell's values scatter about the glass's. Springs kept the hot anions from pairing. So fast a quench leaves more disorder than a real glass has, and the composition may really crystallise or unmix. VASP then calculated the cells in r²SCAN+rVV10 at one k-point, without spin. A cell counts as relaxed if no force is over 0.15 eV/Å. A learned potential proposes how the ions follow a strain or a field, and directions in which it slides are pinned. That can leave one cell's modulus a fifth too high. The moduli are Voigt's averages, an upper bound. Neighbours are counted within 1.32 times the cation's usual distance to its three nearest anions, and their means are over the cations. The mean bond length averages each kind of bond's median. The formation energy is from the elements' crystals and molecules, whose runs had their own cutoff and k-meshes, with no correction. The electrons' responses are plain r²SCAN's. The spectrum is of independent electrons on a finer mesh, with the empty bands raised by HSE06's shift. Tauc's line is fitted where α is 30,000 to 200,000 per cm, and no gap is given where it ends well below the cells' lowest transitions. The index is at 633 nm, from ε∞ in a finite field, with that spectrum's dispersion.", "check_against_measurements": {"summary": "Against measurements on dense films and bulk glasses of oxides and oxynitrides, this method's mean error, and its root-mean-square error in a change, were: density 1% low and 5% (45 cases); Young's modulus 18% low and 21% (29 cases); index 1% high and 3% (34 cases); dielectric constant κ 3% low and 37% (76 cases); Tauc gap 13% low and 23% (31 cases, and 1 with no value). Over amorphous materials of all sorts, they were 1% high and 2% for 50 bond lengths, and 1% high and 13% for 53 coordination numbers. No formation energy or thermal conductivity was compared.", "properties": {"density": {"bar": "met", "least_change_taken_as_resolved": "12%"}, "Young's modulus": {"bar": "missed, with an error in a change of 21% (23% among films), against a bar of 11% and 64% for predicting no change", "least_change_taken_as_resolved": "26%"}, "refractive index": {"bar": "missed, with an error in a change of 4.1% among films, against a bar of 3.5% and 19% for predicting no change", "least_change_taken_as_resolved": "7%"}, "dielectric constant κ": {"bar": "missed, with an error in a change of 37% (45% among films), against a bar of 15% and 90% for predicting no change", "least_change_taken_as_resolved": "57%"}, "mean bond length": {"bar": "missed, with an error in a change of 2.7% among films, against a bar of 2% and 22% for predicting no change", "least_change_taken_as_resolved": "4%"}, "mean coordination number": {"bar": "missed, with an error in a change of 13% (15% among films), against a bar of 10% and 69% for predicting no change", "least_change_taken_as_resolved": "17%"}}}, "atoms_in_the_cell": {"In": 8, "O": 68, "Sn": 28}, "density_g_per_cm3": 6.535, "mean_coordination": 5.861, "mean_bond_length_angstrom": 2.086, "formation_energy_ev_per_atom": -1.724, "failures": ["It gave no elastic constants. They came out unstable, which this method's noise can cause."], "structure_from_the_learned_potential": {"cubic_cell_side_angstrom": 11.121, "positions_angstrom": {"In": [[0.451, 10.874, 8.668], [8.942, 4.659, 9.474], [1.253, 4.114, 8.871], [4.194, 10.987, 3.097], [3.118, 1.569, 7.054], [8.754, 4.397, 3.456], [9.467, 6.3, 6.179], [1.685, 5.289, 4.551]], "O": [[8.52, 2.628, 2.353], [6.878, 4.48, 10.178], [4.676, 9.266, 10.12], [1.935, 8.961, 4.65], [2.244, 5.996, 8.689], [10.735, 8.672, 10.119], [10.419, 3.663, 8.232], [4.79, 9.635, 4.627], [0.126, 6.82, 4.876], [2.148, 0.15, 3.592], [7.17, 10.612, 6.609], [10.884, 7.161, 7.462], [7.866, 7.652, 6.629], [1.255, 4.392, 6.394], [9.824, 6.404, 0.984], [1.468, 9.032, 8.14], [7.124, 10.98, 2.142], [1.798, 5.334, 0.965], [1.467, 10.576, 1.047], [2.891, 1.852, 1.661], [3.607, 10.636, 6.996], [9.121, 1.874, 6.527], [4.679, 1.44, 8.484], [5.582, 8.497, 7.571], [9.419, 10.977, 8.319], [8.646, 6.49, 4.042], [7.247, 5.508, 2.135], [4.592, 10.901, 1.044], [5.245, 5.578, 8.243], [5.966, 8.234, 1.501], [1.052, 1.589, 7.539], [3.157, 2.223, 5.047], [2.326, 3.913, 3.134], [10.742, 5.028, 2.89], [9.394, 4.253, 5.559], [10.144, 0.021, 1.88], [6.384, 10.956, 9.612], [0.833, 7.812, 2.023], [0.065, 2.21, 4.584], [10.855, 10.117, 6.343], [10.887, 1.065, 10.367], [9.655, 3.638, 0.065], [3.886, 4.968, 5.297], [11.074, 5.609, 9.961], [5.024, 3.669, 2.486], [2.378, 0.092, 9.867], [10.478, 9.157, 3.698], [7.096, 3.303, 4.481], [5.393, 1.349, 3.972], [7.607, 8.996, 4.102], [7.993, 5.159, 7.558], [5.68, 3.293, 6.599], [1.886, 3.228, 10.662], [8.723, 8.27, 1.948], [4.261, 5.726, 0.943], [4.732, 3.367, 10.928], [8.636, 0.395, 4.338], [7.988, 1.426, 11.106], [3.193, 8.949, 2.165], [0.358, 2.447, 1.655], [2.947, 6.547, 3.383], [2.334, 7.929, 10.789], [3.365, 3.648, 8.087], [8.086, 9.615, 10.826], [7.378, 2.566, 8.475], [5.688, 7.222, 4.616], [8.142, 6.813, 9.656], [2.793, 7.161, 6.217]], "Sn": [[9.134, 7.968, 11.001], [4.826, 3.325, 4.59], [0.877, 8.396, 6.261], [10.319, 7.129, 2.97], [9.095, 10.994, 6.271], [5.348, 3.32, 8.914], [1.634, 2.077, 3.44], [6.264, 9.94, 0.416], [6.803, 6.845, 8.146], [4.878, 10.419, 8.43], [8.042, 0.816, 9.295], [5.994, 4.658, 0.845], [3.23, 3.826, 1.206], [0.892, 7.39, 9.285], [2.733, 7.038, 1.45], [10.954, 2.901, 6.414], [1.529, 1.344, 0.171], [1.154, 9.671, 2.845], [3.493, 5.491, 7.196], [9.706, 1.704, 0.887], [3.716, 7.936, 4.555], [6.993, 7.376, 2.97], [6.462, 8.947, 5.738], [8.848, 10.086, 2.883], [7.691, 3.347, 6.537], [11.049, 4.788, 0.829], [7.246, 1.505, 3.363], [3.067, 9.794, 0.087]]}}, "structure_relaxed_by_dft": {"cubic_cell_side_angstrom": 11.064, "positions_angstrom": {"In": [[0.434, 10.794, 8.623], [8.908, 4.664, 9.433], [1.247, 4.088, 8.824], [4.169, 10.942, 3.062], [3.08, 1.53, 7.004], [8.725, 4.376, 3.456], [9.418, 6.277, 6.165], [1.652, 5.246, 4.5]], "O": [[8.46, 2.633, 2.338], [6.862, 4.495, 10.118], [4.654, 9.182, 10.056], [1.928, 8.915, 4.609], [2.244, 5.964, 8.662], [10.705, 8.661, 10.077], [10.351, 3.641, 8.202], [4.777, 9.587, 4.58], [0.13, 6.796, 4.869], [2.122, 0.151, 3.575], [7.093, 10.579, 6.578], [10.834, 7.123, 7.446], [7.837, 7.647, 6.617], [1.237, 4.379, 6.36], [9.766, 6.368, 0.997], [1.49, 8.989, 8.097], [7.057, 10.937, 2.135], [1.81, 5.294, 0.935], [1.439, 10.503, 1.021], [2.89, 1.815, 1.641], [3.568, 10.548, 6.924], [9.064, 1.852, 6.505], [4.628, 1.399, 8.451], [5.525, 8.436, 7.529], [9.359, 10.879, 8.279], [8.605, 6.46, 4.04], [7.212, 5.471, 2.147], [4.565, 10.868, 1.009], [5.215, 5.55, 8.197], [5.942, 8.187, 1.474], [1.022, 1.56, 7.495], [3.108, 2.225, 5.021], [2.359, 3.888, 3.098], [10.724, 5.004, 2.902], [9.356, 4.231, 5.543], [10.092, 0.042, 1.876], [6.358, 10.863, 9.537], [0.839, 7.761, 2.012], [0.044, 2.213, 4.545], [10.792, 10.048, 6.297], [10.804, 1.058, 10.305], [9.593, 3.63, 0.077], [3.875, 4.959, 5.264], [11.007, 5.588, 9.92], [5.046, 3.597, 2.46], [2.359, 0.088, 9.792], [10.419, 9.127, 3.683], [7.052, 3.31, 4.476], [5.349, 1.333, 4.001], [7.575, 8.955, 4.092], [7.936, 5.147, 7.516], [5.64, 3.261, 6.58], [1.908, 3.19, 10.585], [8.678, 8.238, 1.942], [4.276, 5.681, 0.927], [4.744, 3.303, 10.856], [8.568, 0.416, 4.323], [7.904, 1.44, 11.062], [3.2, 8.901, 2.148], [0.359, 2.455, 1.64], [2.943, 6.498, 3.358], [2.325, 7.884, 10.73], [3.334, 3.616, 8.03], [8.084, 9.619, 10.801], [7.333, 2.539, 8.44], [5.662, 7.165, 4.596], [8.103, 6.826, 9.612], [2.793, 7.147, 6.197]], "Sn": [[9.107, 7.956, 10.957], [4.784, 3.31, 4.567], [0.891, 8.349, 6.23], [10.271, 7.105, 2.976], [9.028, 10.921, 6.241], [5.302, 3.276, 8.845], [1.621, 2.071, 3.414], [6.234, 9.901, 0.4], [6.759, 6.822, 8.117], [4.837, 10.345, 8.365], [8.005, 0.8, 9.262], [6.002, 4.602, 0.838], [3.239, 3.782, 1.168], [0.897, 7.354, 9.241], [2.748, 6.99, 1.431], [10.887, 2.882, 6.384], [1.515, 1.329, 0.16], [1.141, 9.624, 2.822], [3.469, 5.466, 7.159], [9.64, 1.712, 0.879], [3.699, 7.895, 4.522], [6.957, 7.338, 2.957], [6.415, 8.903, 5.71], [8.788, 10.054, 2.868], [7.652, 3.331, 6.52], [10.999, 4.765, 0.838], [7.179, 1.522, 3.345], [3.056, 9.742, 0.069]]}}, "run_times": ["melt and quench on the learned potential PET-MAD-S 1.6, 6 runs (96 to 104 atoms): 1,896 to 4,883 s each on 16 vCPUs (AMD EPYC, Intel Xeon).", "r²SCAN+rVV10 relaxation in VASP, 6 runs (96 to 104 atoms): 364 to 934 s each on 16 vCPUs (AMD EPYC, Intel Xeon).", "r²SCAN response to a field in VASP, 4 runs (96 to 104 atoms): 1,801 to 4,239 s each on 16 vCPUs (AMD EPYC, Intel Xeon).", "r²SCAN+rVV10 force constants in VASP, 4 runs (96 to 104 atoms): 790 to 1,004 s each on 16 vCPUs (AMD EPYC, Intel Xeon).", "r²SCAN+rVV10 elastic constants in VASP, 5 runs (96 to 104 atoms): 1,109 to 3,283 s each on 16 vCPUs (AMD EPYC, Intel Xeon).", "HSE06 levels in VASP, 4 runs (96 to 104 atoms): 212 to 409 s each on 16 vCPUs (AMD EPYC, Intel Xeon).", "r²SCAN optical spectrum in VASP, 4 runs (96 to 104 atoms): 1,301 to 1,576 s each on 16 vCPUs (Intel Xeon).", "r²SCAN+rVV10 elastic constants in VASP, with no result: 1,453 s on 16 vCPUs (Intel Xeon)."]}